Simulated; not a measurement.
{"formula": "MgNi6Ga5", "space_group": "Cmmm", "property": "electric field gradients and quadrupole couplings", "method": {"name": "r²SCAN", "program": "our DFT code", "known_error": "In our tests on 74 crystals, 83 quadrupole couplings of various elements lay typically 10% from the measured ones, and within 25% four times in five, though small ones can be far off."}, "notes": ["The gradients are for atoms at rest. Vzz is the tensor's principal value of largest size. A coupling is the size of eQVzz/h, for the isotope's tabulated quadrupole moment Q (Stone, IAEA, INDC(NDS)-0833, 2021). A site's number counts its element's sites in the structure's order."], "caution": "Some of these results are doubtful; see the notes after them.", "values": {"sites": {"Mg": {"Vzz_1e21_V_per_m2": -0.05, "asymmetry": 0.85, "isotope": "25Mg", "quadrupole_coupling_size_MHz": 0.223, "highest_NQR_line_MHz": 0.06}, "Ni1": {"Vzz_1e21_V_per_m2": -0.71, "asymmetry": 0.47, "isotope": "61Ni", "quadrupole_coupling_size_MHz": 2.8, "highest_NQR_line_MHz": 1.45}, "Ni2": {"Vzz_1e21_V_per_m2": -0.15, "asymmetry": 0.05, "isotope": "61Ni", "quadrupole_coupling_size_MHz": 0.586, "highest_NQR_line_MHz": 0.293}, "Ga1": {"Vzz_1e21_V_per_m2": 3.86, "asymmetry": 0.42, "Vzz_axis": "along b", "isotope": "69Ga", "quadrupole_coupling_size_MHz": 15.9, "highest_NQR_line_MHz": 8.2}, "Ga2": {"Vzz_1e21_V_per_m2": 1.33, "asymmetry": 0.11, "Vzz_axis": "along c", "isotope": "69Ga", "quadrupole_coupling_size_MHz": 5.49, "highest_NQR_line_MHz": 2.75}, "Ga3": {"Vzz_1e21_V_per_m2": -1.42, "asymmetry": 0.43, "Vzz_axis": "along b", "isotope": "69Ga", "quadrupole_coupling_size_MHz": 5.87, "highest_NQR_line_MHz": 3.03}}}, "structure": {"cell": {"a": 4.099, "b": 12.348, "c": 5.761}, "sites": [["Mg", "2a", 0, 0, 0], ["Ni", "4l", 0, 0.5, 0.2659], ["Ni", "8n", 0, 0.1748, 0.253], ["Ga", "2d", 0, 0, 0.5], ["Ga", "4i", 0, 0.3393, 0], ["Ga", "4j", 0, 0.3356, 0.5]], "relaxed_in": "r²SCAN", "starting_structure": "a calculated one from the Alexandria database"}, "ground_state": {"method": "r²SCAN", "program": "our DFT code", "energy_above_hull_meV_per_atom": 26, "magnetic_order": "none"}, "notes_on_the_results": {"notes": ["By Löwdin's projections, Ga1's p orbital along the axis of Vzz holds 0.81 electrons, and the two across it 0.94 each on average; Ga2's p orbital along the axis of Vzz holds 0.82 electrons, and the two across it 0.94 each on average; Ga3's p orbital along the axis of Vzz holds 0.84 electrons, and the two across it 0.83 each on average. These counts move charge from anions to cations, so they compare only between sites with like neighbours, and to about 0.03 electron. In our tests an imbalance of under 0.2 electron followed the gradient poorly.", "The gradient at Ni1 and Ni2 is less sure than the known error says. In our repeats of gradients over 0.3 × 10²¹ V/m² that passed our other checks, our DFT code's and VASP's sizes differed by over a quarter at 17 of 48 sites of Ni and 12 of 44 of Ir, against 4% of all others.", "At Mg, Ni1 and Ni2, a coarser mesh of k-points may change the gradient by up to a quarter, or by 0.04 × 10²¹ V/m² where it is small.", "Where the asymmetry is near 1, Vzz's sign and axis say little."]}, "run_times": {"this_property": ["Our DFT code, r²SCAN single point with electric field gradients (12 atoms, 1,344 k-points): 25 s on 16 vCPUs (AMD EPYC).", "Our DFT code, r²SCAN single point with electric field gradients (12 atoms, 576 k-points): 48 s on 4 vCPUs (AMD EPYC).", "Our DFT code, r²SCAN single point (12 atoms, 576 k-points): 58 s on 4 vCPUs (AMD EPYC).", "Together these used 14 vCPU-minutes."]}}